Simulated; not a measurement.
{"formula": "YAu4In", "space_group": "P4/mmm", "property": "Bader charges", "method": {"name": "r²SCAN, with Bader's analysis of the density", "program": "our DFT code", "known_error": "In our tests on over 100 crystals, our DFT code's and VASP's mean charges of an element differed by 0.01 e in the median, and by about 0.3 e at most, in perchlorates, where our DFT code's match a calculation with all the electrons."}, "notes": ["Sites are numbered by element in the order of the structure's list, and are given only where an element's atoms differ by 0.05 e or more.", "A Bader charge is not an oxidation state: in a salt it's usually smaller, and in an alloy it also counts how the atoms share the space.", "Our own script averages the atoms' charges, and gives any maximum of the density on a bond between two like atoms of a non-metal or metalloid to those atoms.", "Electrons between the atoms, as in an electride, count as an atom's unless the density has a maximum there.", "The values leave out spin–orbit coupling."], "structure": {"cell": {"a": 3.691, "c": 8.911}, "sites": [["Y", "1a", 0, 0, 0], ["Au", "2g", 0, 0, 0.3373], ["Au", "2h", 0.5, 0.5, 0.1714], ["In", "1d", 0.5, 0.5, 0.5]], "relaxed_in": "r²SCAN", "starting_structure": "a calculated one from the Alexandria database"}, "values": {"mean_charges_e": {"Y": 1.83, "Au": -0.67, "In": 0.85}, "charges_of_unlike_sites_e": {"Au1": -0.54, "Au2": -0.8}, "mean_basin_volumes_Å3": {"Y": 14.0, "Au": 22.6, "In": 16.8}}, "ground_state": {"method": "r²SCAN", "program": "our DFT code", "energy_above_hull_meV_per_atom": 90, "magnetic_order": "none"}, "notes_on_the_results": {"notes": ["The remaining notes are on the crystal's structure and ground state.", "The crystal's relaxation began in space group P-1 with 6 atoms in the primitive cell, and ended within 0.03 Å of the higher symmetry of space group P4/mmm."]}, "run_times": {"this_property": ["Our DFT code, r²SCAN single point with Bader charges (6 atoms, 720 k-points): 21 s on 16 vCPUs (Intel Xeon)."]}}